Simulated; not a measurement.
{"title": "Later ligand exchange, on hydroxylated monoclinic HfO₂(-111), with 2.3 terminal OH and 2.3 bridging OH per nm²: first Sn(NMe₂)₄ binds at O–H and loses NMe₂ as HNMe₂; and in this step the grafted group loses NMe₂ as HNMe₂ to another O–H", "sort": "later ligand exchange", "process": "Steps of this sort occur in a precursor's half-cycle of atomic layer deposition. These molecules and this surface are one of many combinations that were calculated for comparison, and need not be a working process.", "equation": "O–H* + O–Sn(NMe₂)₃* → (O)₂Sn(NMe₂)₂* + HNMe₂", "notation": "A star marks what is bound to the surface. The atoms before a grafted atom count the surface's hydrogens that its ligands have taken, and it may be bonded to more. NMe₂ is dimethylamido.", "surface": "hydroxylated monoclinic HfO₂(-111), with 2.3 terminal OH and 2.3 bridging OH per nm², carrying the product of O–H* + Sn(NMe₂)₄ → O–Sn(NMe₂)₃* + HNMe₂. Its Sn atom is bonded to two O of the face's own", "molecules": ["Sn(NMe₂)₄, tetrakis(dimethylamido)tin (TDMASn)", "HNMe₂, dimethylamine"], "series": [{"series": "on several surfaces: first Sn(NMe₂)₄ binds at X–H and loses NMe₂ as HNMe₂; and in this step the grafted group loses NMe₂ as HNMe₂ to another X–H", "what_changes": "the surface", "here": "hydroxylated monoclinic HfO₂(-111), with 2.3 terminal OH and 2.3 bridging OH per nm²"}, {"series": "on hydroxylated monoclinic HfO₂(-111), with 2.3 terminal OH and 2.3 bridging OH per nm²: first M(NMe₂)₄ binds at O–H and loses NMe₂ as HNMe₂; and in this step the grafted group loses NMe₂ as HNMe₂ to another O–H", "what_changes": "the central atom M", "here": "Sn"}, {"series": "on hydroxylated monoclinic HfO₂(-111), with 2.3 terminal OH and 2.3 bridging OH per nm²: Sn(NMe₂)₄ loses one NMe₂ after another, the first as it arrives from the gas", "what_changes": "the number of ligands already lost", "here": 1}], "method": {"slab": "The slab was cut from the bulk crystal, with 3 trilayers, of which the lowest is held. Water was split on it, at places that were sought with the learned potential PET-MAD and ranked in r²SCAN+rVV10. Its back has the same ending, which is held too. The cell has r²SCAN+rVV10's own lattice constants. A terminal OH can lean over to bridge two Hf at almost no change of energy, so an adsorbate can move it. On the like face of ZrO₂ every OH is bridging. For this record DFT relaxed all but the 45 held atoms of the slab's 153 (Hf₃₆SnC₆H₂₉N₃O₇₈), in a periodic cell of 11.87 by 12.09 Å at 114° (1.31 nm²) that is 27.5 Å high.", "dft": "Plane-wave PAW DFT in our DFT code, with a cutoff of 540 eV (around which the plane waves fade out), the Γ point alone, Gaussian smearing of 0.01 eV and a dipole correction. Each gas is one molecule in a box, at the same cutoff. Structures were converged on r²SCAN+rVV10's own forces, to 0.03 eV/Å unless a doubt says otherwise, by our optimiser, in which a learned potential only chooses the next point. Each energy is then a single point with a search for lower electronic states, magnetic ones included. The values in HSE06-D3(BJ), rev-vdW-DF2, RPBE and ωB97M-V are such single points on r²SCAN+rVV10's structures, and not those methods' own minima or saddles. RPBE has no dispersion term, so can put a state that dispersion binds, as it does a large adsorbed molecule, far too high.", "search": "Paths were searched with the potential PET-MAD (PET-MAD-S 1.6, learned from r²SCAN without spin), with D3(BJ) added. From 24 choices of reacting atoms it relaxed 198 poses with the bonds half made, tried to climb from 32 of them to saddles, and drove the bonds from 20 other starts, and found 48 paths, repeats included. The choices were of these sorts: at an OH bonded to two Hf, with that group's own hydrogen; at an O atom bonded to three Hf, with the proton of a neighbour, an OH bonded to two Hf; with the proton of an OH bonded to two Hf, the Sn keeping the bonds that it has. A second learned potential made 192 further searches for saddles. 5 of the lowest paths were then tried in DFT. The record gives one that runs downhill from the gas if there is one, and otherwise the lowest, preferring those without side reactions. Each saddle has a negative curvature in DFT, and was followed down on both sides. A lower path, or another reaction altogether, may exist.", "zero_point_terms": "They are harmonic, from the vibrations of 18 atoms at and around the reacting bonds, with all the others held. Each is for r²SCAN+rVV10's own states, and needn't suit a method whose value is between others."}, "known_errors": ["This sort of step missed our check against measurements. Against 4 measured apparent activation energies, of silanes with silica's OH and of water with Al–CH₃, with zero-point terms added, r²SCAN+rVV10 was off by 0.27 eV on average (31% of their mean size), and too low in 2. On the same structures the error was 0.26 eV (30%) in HSE06-D3(BJ), 0.28 eV (33%) in rev-vdW-DF2, 0.48 eV (56%) in RPBE. Of 5 differences over 0.3 eV between those cases, r²SCAN+rVV10 had the right sign in 3, and was off by 0.45 eV (55%) on average. One reference was measured in supercritical CO₂, and one is our slope through two measured rates. No barrier of a metal precursor, or on a nitride, was checked. As a rough test of energies, one molecule's ligand exchanges in r²SCAN+rVV10 released this share of a whole cycle's measured heat, which includes the film's condensation: 72% for Al₂O₃.", "In 97 random steps of this kind, searched with one potential, a second search with twice the tries found a path more than 0.1 eV lower, or one with no barrier, in 16, where barriers averaged 0.9 eV. Three slower ones hadn't ended, and neither search can find a mechanism that wasn't among its routes.", "On our structures, mostly of non-metals, VASP's single points repeated 133 of r²SCAN+rVV10's barriers to 0.008 eV on average (1% of their mean size), and 159 reaction energies to 0.012 eV (1%). A finer k-mesh moved such values by under 0.01 eV on average (under 1%), and by 0.17 eV at most.", "Energies are electronic ones, extrapolated to no smearing, with no zero-point, thermal or entropy terms and no spin–orbit coupling. They hold for this slab and coverage, and the slab's size wasn't varied for this case."], "doubts": ["Some of these results are doubtful; see the notes after them."], "reacting_bonds": {"site_and_mechanism": "with the proton of an OH bonded to two Hf, the Sn keeping the bonds that it has", "bonds_to_form": ["H118–N137"], "bonds_to_break": ["O115–H118"], "bonds_free_to_break_or_stay": ["Sn126–N137"]}, "outcome": "One saddle was found on the path. The path's largest rise is from the surface before the step to the products apart.", "values": [{"quantity": "barrier", "definition": "The energy of the saddle less that of the surface before the step.", "eV": {"r²SCAN+rVV10": 1.15, "HSE06-D3(BJ)": 1.27, "rev-vdW-DF2": 1.01, "RPBE": 1.14, "ωB97M-V": 1.5}, "agreement": "The slab's 4 methods with dispersion span 0.49 eV, or 43% of r²SCAN+rVV10's value.", "zero_point_term_to_add_eV": {"r²SCAN+rVV10": -0.09}}, {"quantity": "reverse barrier", "definition": "The energy of the saddle less that of the path's end.", "eV": {"r²SCAN+rVV10": 0.42, "HSE06-D3(BJ)": 0.47, "rev-vdW-DF2": 0.39, "RPBE": 0.74, "ωB97M-V": 0.6}, "agreement": "The slab's 4 methods with dispersion span 0.21 eV, or 50% of r²SCAN+rVV10's value.", "zero_point_term_to_add_eV": {"r²SCAN+rVV10": -0.18}}, {"quantity": "largest rise, with further reactions", "definition": "Each method's own largest rise from one state to a later one, between the reactants and the products, among the states that it calculated. In r²SCAN+rVV10 it's from the surface before the step to the products apart. It isn't that of the equation as written, since other bonds have changed too (in the surface after the step, Hf100–N146 parted).", "eV": {"r²SCAN+rVV10": 1.86, "HSE06-D3(BJ)": 1.89, "rev-vdW-DF2": 1.59, "RPBE": 1.14, "ωB97M-V": 2.08}, "agreement": "The slab's 4 methods with dispersion span 0.49 eV, or 26% of r²SCAN+rVV10's value.", "zero_point_term_to_add_eV": {"r²SCAN+rVV10": -0.01}}, {"quantity": "reaction energy, with further reactions", "definition": "The energy of the products apart less that of the surface before the step. It's negative where the step releases energy. The surface after was relaxed from this path's end, and may not be in its lowest form. It isn't that of the equation as written, since other bonds have changed too (in the surface after the step, Hf100–N146 parted).", "eV": {"r²SCAN+rVV10": 1.86, "HSE06-D3(BJ)": 1.89, "rev-vdW-DF2": 1.59, "RPBE": 0.64, "ωB97M-V": 2.08}, "agreement": "The slab's 4 methods with dispersion agree on the sign, and span 0.49 eV, or 26% of r²SCAN+rVV10's value. RPBE, without dispersion, has the same sign as r²SCAN+rVV10.", "zero_point_term_to_add_eV": {"r²SCAN+rVV10": -0.01}}, {"quantity": "reaction energy to the lowest product found", "definition": "The same equation's energy, to the lowest product of a separate search over sites and conformers, which a learned potential proposed and DFT relaxed. No path to that product was calculated. This case's series take this value. Its route or site, before it relaxed: at an OH bonded to two Hf, with that group's own hydrogen. In it Hf107 is bonded to O83, O96, O109, O85, O116 and O114; O115 is bonded to Sn126, Hf92 and Hf108; Sn126 is bonded to O121, O115, N137 and N146.", "eV": {"r²SCAN+rVV10": 1.68, "HSE06-D3(BJ)": 1.7, "rev-vdW-DF2": 1.42, "RPBE": 0.17, "ωB97M-V": 1.73}, "agreement": "The slab's 4 methods with dispersion agree on the sign, and span 0.31 eV, or 18% of r²SCAN+rVV10's value. RPBE, without dispersion, has the same sign as r²SCAN+rVV10."}, {"quantity": "reaction energy before anything leaves", "definition": "The energy of the path's end less that of the surface before the step.", "eV": {"r²SCAN+rVV10": 0.73, "HSE06-D3(BJ)": 0.81, "rev-vdW-DF2": 0.62, "RPBE": 0.4, "ωB97M-V": 0.9}, "agreement": "The slab's 4 methods with dispersion agree on the sign, and span 0.28 eV, or 38% of r²SCAN+rVV10's value. RPBE, without dispersion, has the same sign as r²SCAN+rVV10.", "zero_point_term_to_add_eV": {"r²SCAN+rVV10": 0.09}}, {"quantity": "desorption energy of what leaves, with further reactions", "definition": "The energy of the products apart less that of the path's end. It includes the surface's relaxation afterwards, and no barrier to it was searched for. It isn't that of the equation as written, since other bonds have changed too (in the surface after the step, Hf100–N146 parted).", "eV": {"r²SCAN+rVV10": 1.12, "HSE06-D3(BJ)": 1.09, "rev-vdW-DF2": 0.98, "RPBE": 0.24, "ωB97M-V": 1.18}, "agreement": "The slab's 4 methods with dispersion agree on the sign, and span 0.20 eV, or 18% of r²SCAN+rVV10's value. RPBE, without dispersion, has the same sign as r²SCAN+rVV10.", "zero_point_term_to_add_eV": {"r²SCAN+rVV10": -0.1}}], "rate_constants": {"about": "log₁₀ of rates in s⁻¹ over one saddle at one site, by harmonic transition-state theory. Each takes its method's energies, and r²SCAN+rVV10's quantum vibrations of the atoms that the zero-point terms cover, with those under 50 cm⁻¹ raised to that. The spread is that of the methods with dispersion. It isn't the whole error, since tunnelling, other paths, anharmonic motion and the other atoms' entropy are left out. None is given where a barrier is too low for the theory, or from a molecule that the method binds by under 3kT. They haven't been checked against measurements, and aren't rates of growth or etching.", "tables": [{"of": "From the surface before the step over the saddle. The products lie above this saddle, so the whole step can be far slower.", "rates": [{"celsius": 100, "log10_per_second": {"r²SCAN+rVV10": -2.0, "HSE06-D3(BJ)": -3.6, "rev-vdW-DF2": 0.0, "RPBE": -1.8, "ωB97M-V": -6.6}, "spread_in_decades": 6.6}, {"celsius": 200, "log10_per_second": {"r²SCAN+rVV10": 1.0, "HSE06-D3(BJ)": -0.2, "rev-vdW-DF2": 2.6, "RPBE": 1.2, "ωB97M-V": -2.6}, "spread_in_decades": 5.2}, {"celsius": 300, "log10_per_second": {"r²SCAN+rVV10": 3.0, "HSE06-D3(BJ)": 2.0, "rev-vdW-DF2": 4.3, "RPBE": 3.2, "ωB97M-V": 0.0}, "spread_in_decades": 4.3}, {"celsius": 400, "log10_per_second": {"r²SCAN+rVV10": 4.4, "HSE06-D3(BJ)": 3.5, "rev-vdW-DF2": 5.5, "RPBE": 4.5, "ωB97M-V": 1.9}, "spread_in_decades": 3.6}]}, {"of": "Backwards from the path's end over the saddle. The molecule can desorb instead, so this doesn't rank gases by how readily they react.", "rates": [{"celsius": 100, "log10_per_second": {"r²SCAN+rVV10": 9.0, "HSE06-D3(BJ)": 8.4, "rev-vdW-DF2": 9.4, "RPBE": 4.6, "ωB97M-V": 6.6}, "spread_in_decades": 2.8}, {"celsius": 200, "log10_per_second": {"r²SCAN+rVV10": 9.7, "HSE06-D3(BJ)": 9.2, "rev-vdW-DF2": 10.1, "RPBE": 6.3, "ωB97M-V": 7.8}, "spread_in_decades": 2.3}, {"celsius": 300, "log10_per_second": {"r²SCAN+rVV10": 10.2, "HSE06-D3(BJ)": 9.8, "rev-vdW-DF2": 10.5, "RPBE": null, "ωB97M-V": 8.6}, "spread_in_decades": 1.9}, {"celsius": 400, "log10_per_second": {"r²SCAN+rVV10": 10.6, "HSE06-D3(BJ)": 10.2, "rev-vdW-DF2": 10.8, "RPBE": null, "ωB97M-V": 9.2}, "spread_in_decades": 1.6}]}]}, "states": {"about": "All of these are r²SCAN+rVV10's, unless a key names another method. An atom's number is its place in the cell, and a bonded neighbour is any atom within about 1.3 times the sum of the covalent radii, which at a saddle can be a mere contact. Energies count from the surface before the step, with any arriving gas far away. An imaginary wavenumber is from DFT's curvature along a direction that the optimiser's model gave, so its size is a lower limit. A slab's gap and edges are those of the whole thin slab at its k-points, surface states and underside included, so they aren't the material's own. Where a molecule has no bound empty level, its LUMO is a state of its box. The dipole is the whole cell's, and is positive where its positive end is on top.", "in_order": [{"state": "the surface before the step", "is": "a minimum", "energy_eV": 0.0, "lengths_Å": {"H118–N137": 3.99, "O115–H118": 0.99, "Sn126–N137": 2.05}, "bonded_neighbours_Å": {"O115": "H118 0.99, Hf108 2.14, Hf92 2.19", "H118": "O115 0.99", "Sn126": "O121 1.97, O109 2.24, N137 2.05, N146 2.13, N128 2.14", "N137": "C136 1.45, C138 1.45, Sn126 2.05"}, "bader_charges_e": {"O115": -1.32, "H118": 0.62, "Sn126": 2.25, "N137": -1.23}, "gap_eV": {"r²SCAN+rVV10": 3.15, "HSE06-D3(BJ)": 4.21}, "band_edges_from_the_vacuum_eV": {"r²SCAN+rVV10": {"highest_filled": -4.79, "lowest_empty": -1.64}, "HSE06-D3(BJ)": {"highest_filled": -5.44, "lowest_empty": -1.23}}, "dipole_e_Å": 0.43}, {"state": "the path's start", "is": "a minimum", "energy_eV": 0.01, "lengths_Å": {"H118–N137": 3.89, "O115–H118": 0.99, "Sn126–N137": 2.04}}, {"state": "the saddle", "is": "a saddle", "energy_eV": 1.15, "lengths_Å": {"H118–N137": 1.36, "O115–H118": 1.18, "Sn126–N137": 2.29}, "angles_deg": {"O115–H118–N137": 172, "Sn126–N137–H118": 103}, "imaginary_wavenumber_per_cm": 821, "bonded_neighbours_Å": {"O115": "H118 1.18, Hf108 2.09, Hf92 2.12", "H118": "O115 1.18", "Sn126": "O121 1.97, O109 2.13, N146 2.16, N128 2.18, N137 2.29", "N137": "C138 1.47, C136 1.48, Sn126 2.29"}, "bader_charges_e": {"O115": -1.32, "H118": 0.57, "Sn126": 2.11, "N137": -1.14}, "gap_eV": {"r²SCAN+rVV10": 2.93, "HSE06-D3(BJ)": 3.84}, "dipole_e_Å": 0.79}, {"state": "the path's end", "is": "a minimum", "energy_eV": 0.73, "lengths_Å": {"H118–N137": 1.02, "O115–H118": 2.98, "Sn126–N137": 2.46}, "bonded_neighbours_Å": {"O115": "Hf108 1.99, Hf92 2.00", "H118": "N137 1.02", "Sn126": "O121 1.94, O109 2.07, N146 2.09, N128 2.11, N137 2.46", "N137": "H118 1.02, C138 1.47, C136 1.47, Sn126 2.46"}, "bader_charges_e": {"O115": -1.28, "H118": 0.42, "Sn126": 2.17, "N137": -1.09}, "gap_eV": {"r²SCAN+rVV10": 3.34, "HSE06-D3(BJ)": 4.38}, "dipole_e_Å": 1.33}, {"state": "the surface after the step", "is": "a minimum", "bonded_neighbours_Å": {"O115": "Hf108 1.98, Hf92 1.98", "Sn126": "O121 1.92, O109 2.01, N146 2.05, N128 2.08"}, "bader_charges_e": {"O115": -1.26, "Sn126": 2.1}, "gap_eV": {"r²SCAN+rVV10": 2.78, "HSE06-D3(BJ)": 3.81}, "band_edges_from_the_vacuum_eV": {"r²SCAN+rVV10": {"highest_filled": -5.71, "lowest_empty": -2.93}, "HSE06-D3(BJ)": {"highest_filled": -6.38, "lowest_empty": -2.58}}, "dipole_e_Å": 0.87}, {"state": "the leaving gas", "is": "a molecule of C₂H₇N", "lengths_Å": {"H118–N137": 1.01}, "bonded_neighbours_Å": {"H118": "N137 1.01", "N137": "H118 1.01, C136 1.45, C138 1.45"}, "bader_charges_e": {"H118": 0.34, "N137": -1.03}, "homo_lumo_gap_eV": {"r²SCAN+rVV10": 5.15, "HSE06-D3(BJ)": 5.6}}]}, "structures": {"about": "Positions in Å of the reacting groups and the atoms that hold them, with the vacuum along +z. The slab is periodic in its plane, so two bonded atoms may be printed a cell apart. The minima and saddles are r²SCAN+rVV10's.", "the path's start": "Hf92 7.73 5.35 14.50; Hf108 4.99 7.15 15.02; O109 10.33 8.91 15.45; O115 6.68 6.41 16.10; H118 7.19 7.16 16.48; O121 8.02 8.75 16.71; Sn126 9.76 8.76 17.62; N128 10.55 10.76 17.51; C136 7.72 8.92 19.87; N137 9.09 8.60 19.55; C138 9.95 8.60 20.71; H139 7.62 9.89 20.38; H140 7.11 8.95 18.96; H141 7.29 8.15 20.54; H142 10.99 8.40 20.45; H143 9.64 7.82 21.43; H144 9.92 9.56 21.25; N146 10.97 7.04 17.41", "the saddle": "Hf92 7.71 5.39 14.54; Hf108 5.05 7.16 15.07; O109 10.35 8.84 15.50; O115 6.72 6.43 16.10; H118 7.28 6.92 17.02; O121 8.11 9.55 16.63; Sn126 9.61 8.60 17.48; N128 10.54 10.55 17.81; C136 6.81 8.26 18.78; N137 7.83 7.37 18.19; C138 7.85 6.14 19.00; H139 7.00 8.43 19.85; H140 6.79 9.21 18.26; H141 5.82 7.79 18.70; H142 8.29 5.32 18.44; H143 6.82 5.85 19.22; H144 8.38 6.26 19.95; N146 11.05 7.00 17.41", "the path's end": "Hf92 7.67 5.42 14.61; Hf108 5.08 7.12 15.09; O109 10.37 8.89 15.50; O115 6.65 6.36 16.04; H118 7.57 7.80 18.49; O121 8.05 9.21 16.75; Sn126 9.79 8.80 17.49; N128 10.60 10.73 17.74; C136 7.53 9.40 19.72; N137 8.17 8.17 19.23; C138 8.30 7.19 20.31; H139 8.19 9.88 20.45; H140 7.36 10.07 18.88; H141 6.58 9.18 20.21; H142 8.53 6.21 19.91; H143 7.37 7.12 20.89; H144 9.10 7.49 20.99; N146 10.96 7.06 17.51"}, "notes_on_the_results": {"doubts": ["By the surface after the step, Hf100–N146 parted too. The equation doesn't show that, and the energies include it."]}, "run_times": ["search for the lowest product with the learned potential PET-MAD and D3(BJ), 2 runs (153 to 163 atoms): 759 to 1,078 s each on 16 vCPUs (AMD EPYC).", "first guesses at the step's saddles with the learned potential PET-MAD and D3(BJ), 2 runs (153 to 163 atoms): 743 to 936 s each on 16 vCPUs (AMD EPYC).", "relaxations with a learned potential, and not DFT, 2 runs (143 to 153 atoms): 23 to 67 s each on one shared H100.", "checks of the proposed structures with the learned potential PET-MAD and D3(BJ), 3 runs (153 to 163 atoms): 63 to 325 s each on 8 vCPUs (AMD EPYC).", "r²SCAN+rVV10 relaxation in our DFT code, with the learned potential PET-MAD choosing the steps, 11 runs (126 to 153 atoms): 44 to 419 s each on 16 vCPUs (AMD EPYC, Intel Xeon).", "r²SCAN+rVV10 single point in our DFT code, with a search for lower electronic states, 16 runs (126 to 153 atoms): 99 to 861 s each on 16 vCPUs (AMD EPYC, AMD EPYC 9755, Intel Xeon).", "r²SCAN+rVV10 relaxation of a molecule in our DFT code, with the learned potential PET-MAD choosing the steps (37 atoms): 37 s on 16 vCPUs (AMD EPYC).", "r²SCAN+rVV10 single point of a molecule in our DFT code, with a search for lower electronic states (37 atoms): 30 s on 16 vCPUs (AMD EPYC).", "search for the step's paths with the learned potential PET-MAD and D3(BJ) (153 atoms): 7,094 s on 16 vCPUs (AMD EPYC).", "searches for saddles and their ends with a learned potential, and not DFT, 3 runs (153 atoms): 44 to 353 s each on one shared H100.", "turning groups about their bonds, with no energies: 3 s on 4 vCPUs (AMD EPYC).", "r²SCAN+rVV10 search for saddles and their ends in our DFT code, with the learned potential PET-MAD choosing the steps (153 atoms): 6,713 s on 16 vCPUs (Intel Xeon).", "r²SCAN+rVV10 relaxation of a molecule in our DFT code, with the learned potential PET-MAD choosing the steps, 2 runs (10 atoms): 26 to 27 s each on 8 vCPUs (AMD EPYC, Intel Xeon).", "r²SCAN+rVV10 single point of a molecule in our DFT code, with a search for lower electronic states, 2 runs (10 atoms): 25 to 38 s each on 8 vCPUs (AMD EPYC, Intel Xeon).", "rev-vdW-DF2 single point in our DFT code, with a search for lower electronic states, 2 runs (143 to 153 atoms): 114 to 129 s each on 16 vCPUs (AMD EPYC, Intel Xeon).", "RPBE single point in our DFT code, with a search for lower electronic states, 2 runs (143 to 153 atoms): 49 to 101 s each on 16 vCPUs (AMD EPYC, Intel Xeon).", "HSE06-D3(BJ) single point in our DFT code, with a search for lower electronic states, 2 runs (143 to 153 atoms): 1,244 to 1,396 s each on 16 vCPUs (Intel Xeon).", "ωB97M-V single point in our DFT code, with a search for lower electronic states, 2 runs (143 to 153 atoms): 2,331 to 3,477 s each on 16 vCPUs (Intel Xeon).", "rev-vdW-DF2 single point of a molecule in our DFT code, with a search for lower electronic states (10 atoms): 16 s on 8 vCPUs (AMD EPYC).", "RPBE single point of a molecule in our DFT code, with a search for lower electronic states (10 atoms): 11 s on 8 vCPUs (AMD EPYC).", "HSE06-D3(BJ) single point of a molecule in our DFT code, with a search for lower electronic states (10 atoms): 20 s on 8 vCPUs (AMD EPYC).", "ωB97M-V single point of a molecule in our DFT code, with a search for lower electronic states (10 atoms): 80 s on 8 vCPUs (AMD EPYC 9755).", "rev-vdW-DF2 single points on 3 structures in our DFT code, with a search for lower electronic states (153 atoms): 193 s on 16 vCPUs (AMD EPYC).", "RPBE single points on 3 structures in our DFT code, with a search for lower electronic states (153 atoms): 188 s on 16 vCPUs (AMD EPYC).", "HSE06-D3(BJ) single points on 3 structures in our DFT code, with a search for lower electronic states (153 atoms): 3,358 s on 16 vCPUs (Intel Xeon).", "ωB97M-V single points on 3 structures in our DFT code, with a search for lower electronic states (153 atoms): 7,988 s on 16 vCPUs (Intel Xeon).", "r²SCAN+rVV10 force constants by finite differences in our DFT code, 4 runs (143 to 153 atoms): 1,203 to 2,210 s each on 16 vCPUs (AMD EPYC, Intel Xeon).", "r²SCAN+rVV10 force constants by finite differences in our DFT code (10 atoms): 231 s on 8 vCPUs (AMD EPYC 9755)."]}